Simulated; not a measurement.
{"formula": "Tl2SrNpF8", "space_group": "Pmmm", "property": "effective masses", "method": {"name": "r²SCAN without spin–orbit coupling or phonons, as the bare bands' conductivity masses, averaged over each edge's carriers at 300 K", "program": "The DFT code and BoltzTraP2 26.3.1"}, "notes": ["A carrier's mass is the harmonic mean over directions.", "The distance to the next band is the least at one k-point, among the states within 0.1 eV of the edge.", "A density-of-states mass is that of one band with both spins which would hold as many carriers.", "The moments are held in their order, which a real crystal may have lost at 300 K. Another order, even of nearly the same energy, can halve or double a heavy mass.", "Values are capped at 50 mₑ. A heavier mass is only rough, and the interpolation's noise can make it far too light.", "In reality an actinide's 5f bands are much changed by spin–orbit coupling and by correlation, which are left out, so the figures for any edge that is made of them are only a rough guide.", "Coordinates of k are in the reciprocal axes of the conventional cell.", "The remaining notes are on the crystal's structure and ground state.", "A partly filled 5f shell has several states in r²SCAN, and a calculation can end in one that is up to 0.1 eV per atom above the lowest, with another gap and another ranking of the magnetic orders.", "The ground state's moments on neptunium are the spins alone, without the orbital moments that spin–orbit coupling brings. The real moments on neptunium, and their order, may be quite different, or they may vanish.", "r²SCAN puts the filled 5f levels of neptunium too high and the empty ones too low, so the real gap may be much wider than r²SCAN's, as it was by 1.5 to 2 eV in our tests of three dioxides.", "r²SCAN can choose the wrong magnetic order, or give one to a crystal that really has none."], "caution": "Some of these results are doubtful; see the notes after them.", "structure": {"cell": {"a": 4.002, "b": 6.617, "c": 8.115}, "sites": [["Tl", "2q", 0, 0, 0.2383], ["Sr", "1f", 0.5, 0.5, 0], ["Np", "1h", 0.5, 0.5, 0.5], ["F", "2m", 0, 0.2788, 0], ["F", "2n", 0, 0.3149, 0.5], ["F", "4v", 0.5, 0.3031, 0.279]], "relaxed_in": "r²SCAN", "starting_structure": "a calculated one from the Alexandria database"}, "values": {"electron_mass_mₑ": "over 50", "electron_masses_by_direction_mₑ": {"along a": 32, "along c": "over 50", "along b": "over 50"}, "electron_density_of_states_mass_mₑ": 20, "effective_density_of_conduction_states_at_300_K_per_cm3": 2.3e+21, "conduction_bottom_at": "zone-boundary point k = (0.5, 0.5, 0)", "distance_to_the_next_conduction_band_of_its_spin_eV": 0.0, "distance_to_the_conduction_bottom_of_the_other_spin_eV": 0.85, "hole_mass_mₑ": 6.1, "hole_masses_by_direction_mₑ": {"along b": 3.6, "along a": 4.6, "along c": "over 50"}, "hole_density_of_states_mass_mₑ": 4.3, "effective_density_of_valence_states_at_300_K_per_cm3": 2.3e+20, "valence_top_at": "zone-boundary point k = (0.5, 0.5, 0.5)", "distance_to_the_next_valence_band_of_its_spin_eV": 0.12, "distance_to_the_valence_top_of_the_other_spin_eV": 0.97}, "ground_state": {"method": "r²SCAN", "program": "dft", "energy_above_hull_meV_per_atom": 23, "magnetic_order": "ferromagnetic", "kind_of_order_is_decided_in_this_method": false}, "notes_on_the_results": {"notes": ["Electrons, whose edge lies at the zone-boundary point k = (0.5, 0.5, 0): 31.9 mₑ along a, 130 along c and 140 along b, with a harmonic mean of 65. Their density-of-states mass, that of one band with both spins which would hold as many carriers as all their valleys do, is 20.2 mₑ. At the edge's own wavevector, the next band of its spin lies 0.03 eV higher. Among the states within 0.1 eV of the edge, that vertical distance falls to zero. The other spin's edge lies about 0.85 eV higher.", "The valence band comes within 0.02 eV of its top at the zone-boundary point k = (0.5, 0.5, 0) too.", "Holes, whose edge lies at the zone-boundary point k = (0.5, 0.5, 0.5): 3.65 mₑ along b, 4.62 along a and 470 along c, with a harmonic mean of 6.09. Their band comes within 0.02 eV of that edge at the zone-boundary point k = (0.5, 0.5, 0), where the gap counts as direct. Their density-of-states mass, that of one band with both spins which would hold as many carriers as all their valleys do, is 4.32 mₑ. At the edge's own wavevector, the next band of its spin lies 0.27 eV lower. Among the states within 0.1 eV of the edge, that vertical distance falls to about 0.12 eV. The other spin's edge lies about 0.97 eV lower.", "The gap of these bands, 1.50 eV, is well under HSE06's, 3.46, so their edges may be other states than the real ones, or have other shapes.", "The remaining notes are on the crystal's structure and ground state.", "The magnetic order is undecided, since the lowest states are too close to rank with confidence."], "on_the_method": {"known_error": "We have no test on magnets or on bands as narrow as its electrons' and holes', whose masses depend strongly on the functional, and whose real carriers often hop as small polarons."}}, "run_times": {"this_property": ["r²SCAN single point with band energies, 4 runs (12 atoms, 200 k-points, spin-polarised): from 13 s (bands at 54 k-points) to 38 s (bands at 137 k-points) on 16 vCPUs, summing to 1.8 min.", "BoltzTraP2, band interpolation and Boltzmann transport (12 atoms, 6 bands, 163 irreducible k-points): 4 s on 4 vCPUs (AMD EPYC).", "Together these used 29 vCPU-minutes."]}}